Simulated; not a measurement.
{"series": "Pt through openings in monolayer 1H-MoTe₂", "what_changes": "the opening", "about": "These values are gathered from the members' own records, and the series may have further members that aren't given here. A pair of members is compared in the methods that have both. The methods disagree on it if two put it in opposite orders, each by more than any stated margin, and it's otherwise too close to tell if one is within that margin. Signs are counted likewise. A percentage is null where the mean size is within the margin. Agreement between methods doesn't show that they're right.", "quantities": [{"quantity": "the barrier for one neutral atom to pass through, from where it lands on the upper face (0 where it falls into the opening; a low one can hide a deep trap, as it leaves out the energy to get away), in eV", "methods_and_checks": ["Plane-wave PAW DFT in our DFT code, on a neutral, free-standing sheet. r²SCAN+rVV10 (in TaS₂ and NbS₂, rev-vdW-DF2) relaxed the minima and paths, which the learned potential PET-MAD-S 1.6 proposed, and the other functionals are single points at its structures. The barriers are unchecked, as we found no measured one for a metal's passage through a known opening. Against related measurements, mostly on supported sheets or bulk crystals, r²SCAN+rVV10 missed two of our marks. Taking a top under the free atom's energy plus 0.3 eV as passable, it gave 4 of 5 reported outcomes (3 of them inferred with DFT's help), but not the only one that was blocked, Au at bilayer silica. For K on graphene it gave a binding 46% (0.46 eV) stronger, and a height just over 7% lower, than those on graphite, against marks of 25% and 7%. It met our marks on 6 bond lengths in graphene's holes (1.2% off on average; 4 are EXAFS fits of N-doped carbon powders) and on adatoms' sites and magnetism (5 of 6 right, but not Co's site). The search can miss a lower path or minimum. A second one, with other random starts and twice the effort, moved 5 of 58 random cases' barriers by over 0.1 eV: one down by 0.4 eV (53%), and four up by 8 to 14%. Another learned potential led DFT to a barrier over 0.1 eV lower in 2 of 27 (by 4 to 5%), and to such a deeper minimum in 1 of 28 (by 7% of its binding). Cells about twice as large moved 10 barriers by 0.05 eV on average (1.5% of their mean, but 45% of the smallest), and their binding energies by up to 7%, though the cases that depend most on the k-mesh weren't among them. In 4 cases VASP, on the same structures, differed by up to 0.02 eV in the barrier (at most 8%) and up to 0.13 eV in the binding energy (29% of that one)."], "members": [{"member": "O in place of one Te of the upper face", "note": "A trap lies on the path, out of which the atom has to climb about 1.2 eV in r²SCAN+rVV10, more than the barrier from above. On the way from below the atom meets a trap, out of which it has to climb about 1.0 eV in r²SCAN+rVV10, more than the barrier from that side.", "r²SCAN+rVV10": 0.49, "HSE06+rVV10": 0.55, "rev-vdW-DF2": 0.45, "RPBE": 0.19}, {"member": "no defect", "note": "A trap lies on the path, out of which the atom has to climb about 1.3 eV in r²SCAN+rVV10, more than the barrier from above.", "r²SCAN+rVV10": 0.93, "HSE06+rVV10": 0.99, "rev-vdW-DF2": 0.87, "RPBE": 0.9}, {"member": "one Mo vacancy", "note": "From above the atom relaxes as far as it does from below, so no barrier was found on the way in. What holds it back is the depth of its minimum. Another drop stopped further out, at a height of 2.3 Å and 3.1 eV higher in r²SCAN+rVV10, and the hop in from there wasn't climbed. In r²SCAN+rVV10 the opening holds the atom 4.3 eV more tightly than the perfect sheet does, so getting away costs more than passing.", "r²SCAN+rVV10": 0.0}, {"member": "one Te vacancy in the upper face", "note": "On the way from below the atom meets a trap, out of which it has to climb about 1.3 eV in r²SCAN+rVV10, more than the barrier from that side.", "r²SCAN+rVV10": 3.27, "HSE06+rVV10": 3.37, "rev-vdW-DF2": 3.3, "RPBE": 3.14}, {"member": "two Te vacancies, one in each face and as close as they can be", "note": "A trap lies on the path, out of which the atom has to climb about 1.1 eV in r²SCAN+rVV10, more than the barrier from above. In r²SCAN+rVV10 the opening holds the atom 2.5 eV more tightly than the perfect sheet does, so getting away costs more than passing.", "r²SCAN+rVV10": 0.43, "HSE06+rVV10": 0.33, "rev-vdW-DF2": 0.59, "RPBE": 0.62}], "agreement": {"margin": 0.1, "all methods": {"on_each_member's_sign": {"agree": 4, "disagree": 0}, "on_each_pair's_order": {"agree": 5, "disagree": 1}}, "HSE06+rVV10 against r²SCAN+rVV10": {"on_each_member's_sign": {"agree": 4, "disagree": 0}, "on_each_pair's_order": {"agree": 5, "disagree": 0, "too_close_to_tell": 1}, "mean_difference": 0.03, "mean_absolute_difference_as_percent_of_the_mean_size": 6.3, "mean_absolute_difference_in_changes_between_members_as_percent_of_their_mean_size": 6.7}, "rev-vdW-DF2 against r²SCAN+rVV10": {"on_each_member's_sign": {"agree": 4, "disagree": 0}, "on_each_pair's_order": {"agree": 5, "disagree": 0, "too_close_to_tell": 1}, "mean_difference": 0.0225, "mean_absolute_difference_as_percent_of_the_mean_size": 5.7, "mean_absolute_difference_in_changes_between_members_as_percent_of_their_mean_size": 8.1}, "RPBE against r²SCAN+rVV10": {"on_each_member's_sign": {"agree": 4, "disagree": 0}, "on_each_pair's_order": {"agree": 5, "disagree": 0, "too_close_to_tell": 1}, "mean_difference": -0.0675, "mean_absolute_difference_as_percent_of_the_mean_size": 12.7, "mean_absolute_difference_in_changes_between_members_as_percent_of_their_mean_size": 17.5}}}, {"quantity": "the atom's binding energy in the deepest minimum that was found at the opening with the sheet's atoms in their places, from the free atom (positive where it binds), in eV", "methods_and_checks": ["Plane-wave PAW DFT in our DFT code, on a neutral, free-standing sheet. r²SCAN+rVV10 (in TaS₂ and NbS₂, rev-vdW-DF2) relaxed the minima and paths, which the learned potential PET-MAD-S 1.6 proposed, and the other functionals are single points at its structures. The barriers are unchecked, as we found no measured one for a metal's passage through a known opening. Against related measurements, mostly on supported sheets or bulk crystals, r²SCAN+rVV10 missed two of our marks. Taking a top under the free atom's energy plus 0.3 eV as passable, it gave 4 of 5 reported outcomes (3 of them inferred with DFT's help), but not the only one that was blocked, Au at bilayer silica. For K on graphene it gave a binding 46% (0.46 eV) stronger, and a height just over 7% lower, than those on graphite, against marks of 25% and 7%. It met our marks on 6 bond lengths in graphene's holes (1.2% off on average; 4 are EXAFS fits of N-doped carbon powders) and on adatoms' sites and magnetism (5 of 6 right, but not Co's site). The search can miss a lower path or minimum. A second one, with other random starts and twice the effort, moved 5 of 58 random cases' barriers by over 0.1 eV: one down by 0.4 eV (53%), and four up by 8 to 14%. Another learned potential led DFT to a barrier over 0.1 eV lower in 2 of 27 (by 4 to 5%), and to such a deeper minimum in 1 of 28 (by 7% of its binding). Cells about twice as large moved 10 barriers by 0.05 eV on average (1.5% of their mean, but 45% of the smallest), and their binding energies by up to 7%, though the cases that depend most on the k-mesh weren't among them. In 4 cases VASP, on the same structures, differed by up to 0.02 eV in the barrier (at most 8%) and up to 0.13 eV in the binding energy (29% of that one)."], "members": [{"member": "O in place of one Te of the upper face", "r²SCAN+rVV10": 3.96, "HSE06+rVV10": 4.12, "rev-vdW-DF2": 3.78, "RPBE": 2.55}, {"member": "no defect", "note": "In its deepest minimum the guest has opened a bond of the sheet, and pushed one Mo 1.7 Å from its site. That minimum still counts, as each atom keeps at least half of its bonds.", "r²SCAN+rVV10": 4.12, "HSE06+rVV10": 4.39, "rev-vdW-DF2": 3.9, "RPBE": 2.61}, {"member": "one Mo vacancy", "r²SCAN+rVV10": 7.98, "HSE06+rVV10": 8.22, "rev-vdW-DF2": 7.61, "RPBE": 6.46}, {"member": "one Te vacancy in the upper face", "r²SCAN+rVV10": 6.3, "HSE06+rVV10": 6.12, "rev-vdW-DF2": 6.19, "RPBE": 5.04}, {"member": "two Te vacancies, one in each face and as close as they can be", "r²SCAN+rVV10": 6.1, "HSE06+rVV10": 5.93, "rev-vdW-DF2": 5.98, "RPBE": 4.79}], "agreement": {"margin": 0.1, "all methods": {"on_each_member's_sign": {"agree": 5, "disagree": 0}, "on_each_pair's_order": {"agree": 9, "disagree": 0, "too_close_to_tell": 1}}, "HSE06+rVV10 against r²SCAN+rVV10": {"on_each_member's_sign": {"agree": 5, "disagree": 0}, "on_each_pair's_order": {"agree": 10, "disagree": 0}, "mean_difference": 0.064, "mean_absolute_difference_as_percent_of_the_mean_size": 3.6, "mean_absolute_difference_in_changes_between_members_as_percent_of_their_mean_size": 12.8}, "rev-vdW-DF2 against r²SCAN+rVV10": {"on_each_member's_sign": {"agree": 5, "disagree": 0}, "on_each_pair's_order": {"agree": 10, "disagree": 0}, "mean_difference": -0.2, "mean_absolute_difference_as_percent_of_the_mean_size": 3.5, "mean_absolute_difference_in_changes_between_members_as_percent_of_their_mean_size": 6.1}, "RPBE against r²SCAN+rVV10": {"on_each_member's_sign": {"agree": 5, "disagree": 0}, "on_each_pair's_order": {"agree": 9, "disagree": 0, "too_close_to_tell": 1}, "mean_difference": -1.4, "mean_absolute_difference_as_percent_of_the_mean_size": 24.6, "mean_absolute_difference_in_changes_between_members_as_percent_of_their_mean_size": 7.0}}}]}